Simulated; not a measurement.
{"formula": "YMgNi2", "space_group": "Amm2", "property": "barrier to an atom's migration", "of": {"atom": "Ni", "mechanism": "vacancy", "path": "the easiest"}, "method": {"name": "r²SCAN in a supercell, on paths from nudged elastic bands in the learned potential PET-MAD", "program": "The DFT code, with UPET 0.3.1 and ASE 3.30 for the paths", "known_error": "For vacancies in eight pure metals in our tests, plain r²SCAN missed measured barriers by 0.12 eV on average."}, "notes": ["The barrier is the least energy, above the lowest form of one isolated vacancy, at which the hops that were found join into an endless path. The energy to make the vacancy, its binding to other defects, and zero-point motion are left out.", "The supercell has 48 atoms and repeats every 9.8 Å, with the crystal's lattice held. The vacancy is neutral, since the crystal is a metal.", "The potential's own figures and the size corrections come from structures that the learned potential PET-MAD relaxed and DFT didn't. The potential was trained on r²SCAN.", "Each energy has its own size correction, for the strain between the defect and its periodic copies, which the potential finds in a cell of 288 atoms.", "An element's sites are numbered in the order in which the structure lists them.", "The search follows a limited number of forms and hops, and can miss a lower path.", "Fixed settings of the search for hops, unless a run says otherwise: BFGS relaxes the defect's forms to 0.015 eV/Å or for 150 steps, whichever comes first. Each hop is first relaxed halfway along, in up to 5 of the roomiest ways past the atoms in between. Only hops that may bear on a barrier, and a few more, get a band, by one of those ways. Another way gets one only if its middle lies below that band's top, so a lower way can be missed. A band starts with 5 to 9 images between its ends, and has springs of 1 eV/Å² and the improved tangent. FIRE moves it to 0.3 eV/Å or for 25 steps, and then, with its top image climbing and looser limits for the others, to 0.04 eV/Å or for 80 steps. A band that passes a resting place is split there. A top image that hasn't settled is then moved on its own, by BFGS. A hop is given up if its ends relax to other places, if over 0.12 eV/Å is left on its top image, or if an atom jumps over 2.2 Å between images. In a larger cell BFGS relaxes each form and saddle to 0.01 eV/Å or for 110 steps, with a saddle kept from moving along its unstable mode, or along its band if none is found. It counts as lost there if its fastest atom's distance to one of its 4 nearest neighbours changes by over 0.3 Å. Any band still running 120 minutes into the search is stopped, and so is any relaxation at 180 minutes.", "Fixed settings of the denser bands in PET-MAD: up to 12 hops that still have no saddle, and may decide the easiest path or the barrier that was asked for, get such bands from two starts, and keep the lower. Those have 7 to 35 images between their ends, whatever number the run has set, and springs of 5 eV/Å². FIRE moves them whole for up to 250 steps, and only then do their top images climb, by BFGS. They are given up 220 minutes into the search, and in this potential the search's other two limits on time are 180 minutes longer than usual.", "Fixed settings of DFT's correction of a hop: it takes up to 10 quasi-Newton steps, which start from the potential's force constants and move no atom over 0.2 Å. They end once the next is predicted to change the energy by under 0.02 eV, or 0.06 after the last that is allowed, and that change is added. A saddle whose first forces reach 0.15 eV/Å (rms) is also tested by a step off it, if any step is left."], "structure": {"cell": {"a": 3.828, "b": 3.806, "c": 9.768}, "sites": [["Y", "2a", 0, 0, 0], ["Mg", "2b", 0.5, 0, 0.2898], ["Ni", "2a", 0, 0, 0.7177], ["Ni", "2b", 0.5, 0, 0.5849]], "relaxed_in": "r²SCAN", "starting_structure": "a calculated one from the Alexandria database"}, "values": {"barrier_eV": 0.31, "path_crosses_the_crystal": "along a", "hops_calculated_in_DFT": [{"between": "Ni1 and Ni2", "length_Å": 2.31, "direction": "in the ac plane", "saddle_above_the_lowest_form_eV": 0.31}], "energy_above_the_lowest_form_eV": {"Ni1": 0.0, "Ni2": 0.31}, "size_correction_in_the_barrier_eV": 0.04, "by_the_learned_potential_alone": {"barrier_eV": 0.26, "energies_along_the_limiting_hop_without_size_correction_eV": [0.0, 0.07, 0.14, 0.17, 0.2, 0.21, 0.21]}}, "ground_state": {"method": "r²SCAN", "program": "dft", "energy_above_hull_meV_per_atom": 76, "magnetic_order": "none"}, "notes_on_the_results": {"notes": ["As the potential relaxes it, without DFT, the vacancy is lowest at Ni1. It is 0.26 eV higher at Ni2.", "For the lowest vacancy, the limiting saddle and the other form, DFT's energy is that of a structure which the potential relaxed and DFT didn't, since DFT's forces on it were already small. Only hops between Ni's own sites were tried, though in an alloy a path through another element's may be lower.", "In the potential the limiting hop only rises, with no saddle, so its top is the vacancy at its upper end.", "On the potential's vacancy and saddle, r²SCAN found forces of 0.04 eV/Å (rms), for which the change from relaxing, under 0.02 eV, was only estimated.", "Of 11 candidate hops, the potential has a finished band for 8. With no correction for the cell's size, it has the limiting hop's top at 0.21 eV. The lowest hops that this calculation left to the potential are one from Ni1 to Ni1, of 3.81 Å along b, with its top at 0.76 eV; one from Ni1 to Ni1, of 3.83 Å along a, at 1.57 eV; one from Ni1 to Ni2, of 4.49 Å, at 1.78 eV. Those with no finished band include one from Ni2 to Ni2, of 3.83 Å along a, whose roughly relaxed middle lies at 1.59 eV.", "No barrier is given for all three directions, since the lowest path that was found between Ni's own sites needs a hop of 4.49 Å, while Y's lie 2.76 Å from them, so that a cycle of jumps through those, which isn't tried, may be lower.", "In the supercell the potential has 0.21 eV for the saddle that limits its own easiest path, and on the same structures, with no atom moved, a second potential, PET-OMat, has 0.16 eV."]}, "run_times": {"this_property": ["The learned potential PET-MAD, relaxations and nudged elastic bands for a vacancy's hops, then single points of the smaller cell in PET-OMat (47 atoms, at least 8 paths, minima and saddles relaxed again with 287 atoms): 35 min on 16 vCPUs (AMD EPYC).", "The learned potential PET-MAD, finite-difference Hessian to precondition DFT's steps, 3 runs (47 atoms): 55 to 60 s each on 4 vCPUs (AMD EPYC), summing to 2.8 min.", "r²SCAN single point, 3 runs (47 atoms, 72 k-points): 34 to 94 s each on 16 vCPUs, summing to 2.7 min.", "Together these used 10 vCPU-hours."]}}